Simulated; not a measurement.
{"fragment": "H", "formula": "H", "covered_by": "F*, 14 in the cell, or 13.8 a nm²", "face": "RhAl(110)", "about": "Part of a network of reactions for the thermal atomic layer deposition of RhAl on itself. The slab was cut from the crystal at rev-vdW-DF2's lattice (a = 2.990 Å), and is 6.4 Å thick, with its lowest 50% of atoms held and Al and Rh outermost. In rev-vdW-DF2 it had the lowest surface energy of 8 endings of 5 low-index faces that aren't polar, each in its smallest cell, at chemical potentials midway between those of the film's equilibria with its two neighbouring solids. In rev-vdW-DF2's tests of this slab with Cl, CO and an adatom, a finer k-mesh than the energies' moved an energy of adsorption by up to 0.04 eV (2.3%), a wider cell (where the site was the same) by 0.009 eV (0.5%), and more held layers by 0.06 eV (3.7%), where the percentages are of those energies' mean size.", "method": "Plane-wave PAW DFT in our DFT code. rev-vdW-DF2 made the structures and vibrations, from starts that learned potentials proposed, and r²SCAN+rVV10, optB88-vdW and RPBE are single points on those structures. optB88-vdW is close kin to rev-vdW-DF2, so their agreement shows little. RPBE has no dispersion, so it binds large fragments too weakly, to the slab and to each other. A star marks what is adsorbed. Energies are electronic, with no zero-point energy unless they say so. PET-MAD ran with D3 dispersion. The slab is Al32Rh32, with its lowest 32 atoms held, in a cell of 1.01 nm² by 22.5 Å, with a dipole correction. Its k-mesh is 2×2 shifted for structures and 3×3 for energies, which are extrapolated from a Gaussian smearing of 0.2 eV. Each energy had a search for lower electronic states. rev-vdW-DF2's also tested for a magnet, and the other methods have spin only where it found one. In a bond or a structure the slab's atoms are marked (s) and the layer's (l), and z is from the slab's highest atom under the layer alone. Atoms count as bonded within 1.22 times the sum of their covalent radii plus 0.1 Å, and hollows of different stacking aren't told apart. Wavenumbers are with the slab held still, so by the reduced mass the stretch of a bond to one of its atoms is too low, by up to about half where that atom is much the lighter. The layer is held still too, so the stretch of a heavy atom's bond to one of its light atoms can be several times too low. The layer's copies are spectators, and whatever the equation names is added to them. Every structure has that same count, which stay whole on the slab but are arranged anew, and its energy is taken against the layer alone, as its own search arranged it, which needn't be the lowest way. What is added can squeeze the spectators into the rest of a small cell, which can cost more than on a wide face at this coverage. Only a metal atom that is added, bare or in a complex, may bond to spectators, and not if one of its ligands is their like. Any other bond to one counts as another species, and so as another step. Whether such a layer would form, or last at a process's temperature, isn't tested here.", "the_layer_alone_in_rev-vdW-DF2": {"copies_by_their_bonds": {"F to 2 Al": 6, "F to 1 Al and 1 Rh": 4, "F to 1 Al": 4}, "it_rebuilds_the_face": "It moves atoms of the slab by up to about 1.7 Å."}, "known_errors": ["Against 9 binding energies of H, O and small molecules on Ru, Rh and Ir, derived from measurements, the mean absolute error was 0.33 eV (29% of the mean size) in rev-vdW-DF2, 0.49 (43%) in r²SCAN+rVV10, 0.33 (29%) in optB88-vdW and 0.29 (25%) in RPBE. In rev-vdW-DF2, all of them were too strong. RPBE's error is mostly that of NH₃ and two alkanes, which it binds too weakly or not at all. In rev-vdW-DF2, 7 differences between them of over 0.2 eV (0.61 on average) were 25% off, and 100% had the right sign. So rev-vdW-DF2 missed our pass mark (0.2 eV and 25%, with differences under 50% off and 85% right in sign). Trends between faces are barely tested. No measured case had a halogen, a precursor or a large ligand, or was on Mo or a compound.", "That check is of clean faces. Among spectators only two values were checked, water's binding among O on Ru and CO's barrier to burning among O on Rh (with 0.44 of a layer, against the measured 0.5), and the mean absolute error was 0.18 eV (20% of the mean size) in rev-vdW-DF2, 0.33 (37%) in r²SCAN+rVV10, 0.18 (21%) in optB88-vdW and 0.27 (30%) in RPBE. These are too few for a pass.", "A lower arrangement may exist. A fragment that is no step's reactant has seldom had such a start.", "Of 161 random states and tops on covered faces, a search twice as long from another seed found one lower by over 0.1 eV for 29 (18%), by 1.12 eV at most, and only a higher one for 25. It found one for 1 of the 2 that had none.", "In 14 random cases with no spin in the narrower cells, VASP's r²SCAN+rVV10 gave the saddles' heights over their two ends within 0.008 eV of this program's on average (1.0% of their mean size), and 0.04 eV at worst."], "search": "The learned potential PET-MAD relaxed 128 starts, and then 64 changes to the lowest. Some were set aside, as one of the slab's atoms left its site (9 starts); it bonded to a spectator (9 starts); a spectator rose out of contact with the slab (3 starts). Another learned potential relaxed the lowest again. DFT relaxed 4 of the proposed structures.", "reaction": "0.5 H2(g) → H*", "its_energy_eV": {"covered": {"rev-vdW-DF2": -0.53, "r²SCAN+rVV10": -0.66, "optB88-vdW": -0.5, "RPBE": -0.46, "range": "0.20 eV, 37% of their mean size (0.16 eV without RPBE)", "signs": "agree"}, "clean": {"rev-vdW-DF2": -0.49, "r²SCAN+rVV10": -0.6, "optB88-vdW": -0.43, "RPBE": -0.37}}, "rise_from_the_clean_face_eV": {"rev-vdW-DF2": -0.03, "r²SCAN+rVV10": -0.05, "optB88-vdW": -0.06, "RPBE": -0.09, "range": "0.06 eV, of values near zero (0.03 eV without RPBE)", "signs": "too near zero to tell"}, "in_rev-vdW-DF2": {"bonded": "H to 1 Al and 2 Rh", "bonded_on_the_clean_face": "H to 1 Al and 2 Rh", "bonds_to_the_slab_Å": {"H1–Rh(s)": [1.72, 1.82], "H1–Al(s)": [1.87]}, "bader_charge_e": -0.37, "work_function_eV": {"the_layer_alone": 7.12, "with_it": 7.07}, "wavenumbers_cm-1": "488 1064 1438", "to_the_nearest_spectators_Å": ["H1–F(l) 2.62", "H1–F(l) 2.63", "H1–F(l) 2.87"], "structure_Å": "H1 0.00 0.00 -1.25; Al(s) 0.98 0.01 0.34; Rh(s) -1.55 -0.82 -1.72; Rh(s) 0.34 1.64 -1.66; F(l) 1.63 -1.55 0.09; F(l) -0.87 -2.17 -0.06; F(l) -0.03 0.28 1.61"}, "doubts": ["Some of these results are doubtful; see the notes after them."], "notes_on_the_results": {"doubts": ["H*, with the layer, moves an atom of the slab by about 1.98 Å, so it doesn't simply lie on the face as that was cut.", "In rev-vdW-DF2 2 of 4 starts of H* didn't stay as they were. The lowest of those moved an atom of the surface by 2.7 Å, 0.91 eV below the given state, which may be short-lived.", "The layer itself may not last. In rev-vdW-DF2 a structure of it in which one of the slab's atoms left its site lay 0.61 eV lower, and was set aside."]}, "run_times": ["a search for a fragment's layers with the learned potential PET-MAD (84 atoms): 1,673 s on 16 vCPUs (AMD EPYC).", "anneals by molecular dynamics, and relaxations with a learned potential, and not DFT (78 atoms): 96 s on one shared H100.", "relaxations with a learned potential, and not DFT, 2 runs (78 to 79 atoms): 1 to 2 s each on one shared H100.", "rev-vdW-DF2 relaxation of a slab in our DFT code, 9 runs (78 to 79 atoms): 43 to 230 s each on 16 vCPUs (AMD EPYC, Intel Xeon).", "rev-vdW-DF2 single point on a slab in our DFT code, with a search for lower electronic states, 4 runs (78 to 79 atoms): 14 to 250 s each on 16 vCPUs (AMD EPYC).", "a search for a fragment's poses with the learned potential PET-MAD (65 atoms): 48 s on 16 vCPUs (Intel Xeon).", "a search for a fragment's poses among spectators with the learned potential PET-MAD (79 atoms): 633 s on 16 vCPUs (Intel Xeon).", "r²SCAN+rVV10 single point on a slab in our DFT code, with a search for lower electronic states, 2 runs (78 to 79 atoms): 113 to 156 s each on 16 vCPUs (AMD EPYC, Intel Xeon).", "optB88-vdW single point on a slab in our DFT code, with a search for lower electronic states, 2 runs (78 to 79 atoms): 41 to 55 s each on 16 vCPUs (AMD EPYC, Intel Xeon).", "RPBE single point on a slab in our DFT code, with a search for lower electronic states, 2 runs (78 to 79 atoms): 22 to 48 s each on 16 vCPUs (AMD EPYC).", "rev-vdW-DF2 force constants of an adsorbate by finite differences in our DFT code (79 atoms): 95 s on 16 vCPUs (Intel Xeon)."]}